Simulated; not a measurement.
{"formula": "Cs2IrBr4Cl2", "space_group": "I4/mmm", "property": "magnetic ground state among collinear orders", "method": {"name": "r²SCAN+rVV10", "program": "The DFT code, and the DFT code for spin–orbit coupling, in r²SCAN's locally collinear form", "known_error": "On oxides and halides that come out as metals without a U in our tests, it told rightly whether a magnet has a net moment or is an antiferromagnet in 25 of 44, and gave moments to 32 of 38 that have no magnetic order. Its competing phases and elements may have used any of our builds. Put on one zero, their energies agreed within 0.13 meV per atom in nine of ten, but about one magnetic run in fifty ended in another state."}, "notes": ["The moments are spins alone, and a site's is that within a sphere whose radius is about 0.4 of its atom's shortest bond. That holds only a third to three quarters of a 4d or 5d ion's spin.", "The values with spin–orbit coupling rest on a further run, with no atom moved and the spins started along c. All the others leave it out.", "The ground state's two gaps alone don't show whether spin–orbit coupling has inverted the bands.", "Without a U, r²SCAN+rVV10 can turn an insulating oxide or halide with moments into a metal.", "The magnetic orders were compared without spin–orbit coupling, which is strong on Ir, and can change which is lowest.", "r²SCAN+rVV10 can give a metal moments that are too large, or that the real one lacks, and can choose the wrong order."], "caution": "Some of these results are doubtful; see the notes after them.", "structure": {"cell": {"a": 7.269, "c": 10.709}, "sites": [["Cs", "4d", 0, 0.5, 0.25], ["Ir", "2a", 0, 0, 0], ["Br", "8h", 0.2413, 0.2413, 0], ["Cl", "4e", 0, 0, 0.2193]], "relaxed_in": "r²SCAN+rVV10", "starting_structure": "a calculated one from the Alexandria database"}, "values": {"magnetic_order": "ferromagnetic", "kind_of_order_is_decided_in_this_method": false, "net_moment_μB_per_formula_unit": 1.0, "magnetisation_T": 0.041, "site_moments_μB": {"Ir": 0.54, "Br": 0.04}, "spin_polarisation_at_fermi_level_percent": -100, "whole_band_gap_of_the_insulating_spin_eV": 1.88, "with_spin_orbit": {"sizes_of_spin_moments_μB": {"Ir": 0.1}, "net_spin_moment_μB_per_formula_unit": 0.17}, "without_it_on_the_same_k_points": {"sizes_of_spin_moments_μB": {"Ir": 0.55}, "net_spin_moment_μB_per_formula_unit": 1.0}, "list_of_orders_from_another_structure_or_filling": [{"order": "spins opposed in half of the Ir–Ir pairs at 7.21 Å and half at 7.42 Å", "energy_meV_per_magnetic_atom": -7.8}, {"order": "parallel spins", "energy_meV_per_magnetic_atom": 0}, {"order": "spins opposed in all of the Ir–Ir pairs at 7.21 Å and half at 7.42 Å", "energy_meV_per_magnetic_atom": 1.6}, {"order": "spins opposed in none of the Ir–Ir pairs at 7.21 Å and half at 7.42 Å", "energy_meV_per_magnetic_atom": 8.2}]}, "ground_state": {"method": "r²SCAN+rVV10", "program": "The DFT code, and the DFT code for spin–orbit coupling, in r²SCAN's locally collinear form", "energy_above_hull_meV_per_atom": 1}, "notes_on_the_results": {"notes": ["By their coarse meshes of k-points, the list's energies can be several meV off.", "The runs in the list of orders had another structure, spin state or filling of the orbitals than the ground state, so their energies don't measure the coupling of its spins.", "The polarisation is averaged over about 0.1 eV, and is negative since it favours the minority spin.", "The magnetic order is undecided, since the lowest states are too close to rank with confidence. One of them has opposed spins and no net moment, and the values are for another.", "This is the lowest state found from eight collinear starts. The list's distances and energies, per Ir, are from rougher runs with fewer k-points, on the structure to which parallel spins first relaxed. With the two compared states relaxed and with the full k-points, the best other state lies 2.6 meV per Ir higher. The list leaves out further states, from +16.6 up.", "Parallel spins gain 15.0 meV per Ir on leaving the crystal's symmetry, under which the electrons share a degenerate level's orbitals equally. That comes from filling some of those orbitals rather than others, together with the distortion, and mostly from the filling if the atoms hardly move.", "A distortion to a lower symmetry strains the crystal by up to 0.3% and shifts atoms by up to 0.01 Å, which is averaged out in the structure that is given.", "It is a half-metal, with its gap in the majority spin.", "The run with the coupling has a gap of 0.25 eV, and the ground state has none without it, where one under 0.05 eV counts as none.", "With spin–orbit coupling, Ir's spin density can point many ways within each atom, and r²SCAN has no unique form for that. The run with it takes the locally collinear form, which follows the spin's direction at each point. The gap and Ir's spin can depend strongly on that choice, and on the code. The projected form, which is the DFT code's default and takes only the spin along one axis, tends to give narrower gaps, and the multicollinear form wider ones. None is known to be the most accurate.", "The integral of the spin density's size, whatever its direction, is 1.09 μB per formula unit with the coupling and 1.09 without it."]}}